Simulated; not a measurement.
{"property": "capture of carriers at a defect's level", "host": "wurtzite GaN", "formula": "GaN", "space_group": "P6_3mc", "defect": "Si on a site of N", "symbol": "Si_N", "level": "(0/-1)", "series": ["Capture at the levels of Si_N in wurtzite GaN", "Capture at the (0/-1) level of Si_N in wurtzite GaN, alone and with a neighbouring defect", "Capture at the (0/-1) level of defects on a site of N in wurtzite GaN", "Capture at the (0/-1) level of Si on an anion's site, in several hosts"], "method": "Every value is calculated by DFT, and not measured, in our plane-wave PAW DFT code. Each is under its method's name: the screened hybrid HSE06; DD-r²SCAN, which is r²SCAN with a share of 1/ε∞ = 0.184 of unscreened exact exchange; the middle-range hybrid HISS; or plain r²SCAN, whose gap is too narrow. The cell has 156 sites, on r²SCAN's lattice, with one mean-value k-point and smooth cutoffs centred on 480 eV (HSE06 and HISS) and 510 eV (DD-r²SCAN and r²SCAN). Each charge's start came from a search of many sites, shapes and spins in r²SCAN and HSE06. HSE06 relaxed those starts. To find two states that a downhill path joins, one charge's structure is then given the other charge and relaxed. Each method relaxed both states at those spins, and followed each along the line through the minima, with closed shells kept unpolarised. Lower electronic states were searched for at both minima's structures, and not at the other points. The points take a looser SCF tolerance than the default, which moved a test's energy by under 0.2 meV. Where the carrier leaves its orbital on the defect, the difference of the two curves is extended as a straight line. Levels have Kumagai and Oba's correction (Phys. Rev. B 89, 195205), and count from that method's own band edges. The ions beyond the cell are added, as a second vibration that a point charge displaces, to the relaxation energies, Huang–Rhys factors, light, barriers and cross-sections. Cross-sections follow Alkauskas, Yan and Van de Walle (Phys. Rev. B 90, 075202), on each method's anharmonic curves. All take HSE06's electron–phonon coupling with the bands within 26 meV of the edge, uncorrected for the cell's charge, and a point charge's Sommerfeld factor at HSE06's harmonic mean mass. That analysis is by our own code. There is no spin–orbit coupling, dispersion term, vibrational entropy or narrowing of the gap by vibrations.", "lab_check": {"result": "This kind missed most of the marks that were set before it was compared with measurements. Only its levels passed. The figures are HSE06's, mostly for Si, Ge and GaN, and no gate oxide or silicon nitride was checked.", "levels": "Passed in HSE06 and DD-r²SCAN, and missed in the other two. 55 of 57 were found, and missed by 0.13 eV on average (10% of the gap), and by up to 0.67. DD-r²SCAN's missed by 0.13, HISS's by 0.18 and r²SCAN's by 0.28. Differences within a host missed by 0.14 eV, which is 90% of their mean size, though those over 0.2 eV had the right sign in 93% of pairs. The only three in oxides (Ga₂O₃ and ZnO) were all about 0.4 eV too shallow (34 to 71% of their depth). HSE06's gaps of GaN and AlN are 8% too narrow, and the other hybrids' 5 to 16% too wide. Oxides' gaps may be further off.", "relaxation_energies": "Missed. 20 were too large by 0.17 eV on average (53% of the measured mean), as an offset and not a factor, and the other hybrids' were larger still. In GaN about 0.07 eV of that comes from how the measured ones are defined. Changes within a host were good to 28%, and those over 0.1 eV had the right sign in 96% of pairs. Ten phonon energies were 37% too low, largely as they leave out the ions beyond the cell.", "light": "Missed. All 16 energies were too low, by 0.45 eV on average (17%; DD-r²SCAN's missed by 12% and HISS's by 11%) and by up to 1.3 in ZnO, though changes over 0.2 eV within a host all had the right sign. Ten widths in GaN were within 11% on average, but their order was unreliable.", "cross_sections": "Missed badly. 30 of 44 got a value. The 16 that release under three times their relaxation energy were off by a median factor of 10, and by up to 10⁵. The other 14 were off by a median factor of about 6,000, and by up to 10¹⁰ or more, nearly all too low, as were all 7 at attractive centres.", "barriers": "Missed. The cross-sections' own had a value for only 11, which missed by 0.02 eV on average, or as much as their size. Of the 16 classical barriers on the curves, 8 were under 0.1 eV, and the rest were 0.12 to 2.3 eV. So a high barrier or a small cross-section here doesn't show that the real capture is slow."}, "known_error": "A random sample, of 69 levels of 25 defects, was repeated in HSE06 in a cell about twice as large, at one k-point. In gaps over 2 eV the levels moved by 0.3% of the gap on average, the relaxation energies by 1.5% of their mean and the barriers by 5% of theirs. In narrower gaps those were 1.3%, 7% and 27%, the last mostly in a few cases. Cross-sections typically moved under twofold, but at worst by over 10⁵ (in Ge). By the later, fuller set of those repeats, about one in nine distances between the minima, and one in seven Huang–Rhys factors, moved by 10% or more. Searching 26 crossings in all coordinates changed their barriers by about 20% of their mean, and lowered 5 by over 0.1 eV. In a small cell, VASP's HSE06 repeated 172 sums of the two relaxation energies to 0.3% of their mean in the wider gaps, and to 0.5% in the narrower. In one more it ended in another electronic state, and was 55% higher. A barrier that rests on an extended curve is rough. Searching 47 defects again, with three times the random moves, found a state that was over 0.1 eV lower at 5 of their 154 stable charges (3%), all in oxides.", "definitions": "Q is the mass-weighted distance along the straight line from the higher charge's minimum (x = 0) to the lower's (x = 1). A charge's relaxation energy is its energy at the other's structure above its own minimum. Its phonon energy is from the cell's curvature along Q about that minimum, and its Huang–Rhys factor counts the phonons in its relaxation. A barrier on the curves is the least classical energy at which the two states meet, with the carrier at its band's edge. Tunnelling or a crossing off the line can make a real activation energy far lower, and a repulsive centre's field adds to it. Marcus's is (released − λ)²/4λ, for the mean relaxation energy λ, where the two are within twofold. A capture is inverted if it releases more than the final charge's relaxation energy. Light's energies are vertical ones, between the level and that band's edge. They're given where they lie in the gap and both charges keep the carrier on the defect, and don't show that it glows. A width is at half height, for a Gaussian. It takes one vibration along the line for all those in the cell, and so is narrower than they would give wherever soft and stiff ones both take part. A cross-section is for direct capture by many phonons alone, into one final structure, and is the coefficient over √(3kT/m), with the density-of-states mass. It leaves out capture through excited or hydrogen-like states, other vibrations, Auger capture and light, so a real one can be far larger. The carrier is taken to be in its band, though many oxides trap holes by themselves. A host's atom between the sites, with an empty site beside it, has sometimes just swung aside by about 1 Å, with its bonds whole. A small v is a vacancy.", "band_gap_eV": {"HSE06": 3.21, "DD-r²SCAN": 3.69, "HISS": 4.06, "r²SCAN": 2.36}, "level_above_valence_band_eV": {"HSE06": 1.76, "DD-r²SCAN": 1.99, "HISS": 2.1, "r²SCAN": 1.29}, "distance_between_the_minima_u½Å": {"HSE06": 1.5, "DD-r²SCAN": 1.49, "HISS": 1.48, "r²SCAN": 1.54}, "longest_move_of_an_atom_Å": {"HSE06": 0.08, "DD-r²SCAN": 0.08, "HISS": 0.09, "r²SCAN": 0.08}, "part_of_each_relaxation_energy_from_ions_beyond_the_cell_eV": 0.14, "states": [{"charge": 0, "net_spin_μB": 1, "structure_in_HSE06": "One Si lies on a 4-fold site of N, with 4 Ga at 2.22 to 2.31 Å.", "relaxation_energy_eV": {"HSE06": 0.51, "DD-r²SCAN": 0.52, "HISS": 0.58, "r²SCAN": 0.44}, "phonon_energy_meV": {"HSE06": 37, "DD-r²SCAN": 38, "HISS": 40, "r²SCAN": 33}, "Huang_Rhys_factor": {"HSE06": 12.0, "DD-r²SCAN": 12.0, "HISS": 12.0, "r²SCAN": 11.0}}, {"charge": -1, "net_spin_μB": 0, "structure_in_HSE06": "One Si lies on a 4-fold site of N, with 4 Ga at 2.20 to 2.21 Å.", "relaxation_energy_eV": {"HSE06": 0.55, "DD-r²SCAN": 0.57, "HISS": 0.63, "r²SCAN": 0.47}, "phonon_energy_meV": {"HSE06": 40, "DD-r²SCAN": 41, "HISS": 44, "r²SCAN": 34}, "Huang_Rhys_factor": {"HSE06": 12.0, "DD-r²SCAN": 12.0, "HISS": 13.0, "r²SCAN": 11.0}}], "electron_capture": {"reaction": "Si_N(0) + e⁻ → Si_N(-1)", "centre": "neutral", "energy_released_eV": {"HSE06": 1.45, "DD-r²SCAN": 1.7, "HISS": 1.96, "r²SCAN": 1.08}, "Marcus's_barrier_eV": {"HSE06": 0.4, "DD-r²SCAN": 0.61, "HISS": 0.76, "r²SCAN": 0.21}, "emitted_light_eV": {"HSE06": 0.91, "DD-r²SCAN": 1.13, "HISS": 1.33, "r²SCAN": 0.6}, "its_width_at_0_K_eV": {"HSE06": 0.4, "DD-r²SCAN": 0.41, "HISS": 0.44, "r²SCAN": 0.37}, "absorbed_light_that_frees_the_carrier_eV": {"HSE06": 1.96, "DD-r²SCAN": 2.22, "HISS": 2.54, "r²SCAN": 1.52}, "doubts_on_the_cross_section": "The coupling along the line is very weak, as it is where symmetry forbids it, so other vibrations, or a band just past the edge, may carry the capture.", "direct_multiphonon_cross_section_at_300_K_cm²": {"HSE06": 3.4e-22, "DD-r²SCAN": 1.3e-23, "HISS": 1.1e-24, "r²SCAN": 1e-20}, "its_range_among_the_hybrids_in_decades": 2.5, "in_HSE06": {"coupling_eV_per_u½Å": 0.0004, "coupling_taken_at": "Si_N(-1)", "Sommerfeld_factor_at_300_K": 1.0, "coefficient_at_300_K_cm³_per_s": 8.8e-15, "cross_section_cm²": {"150 K": 1.3e-22, "450 K": 1e-21}, "its_activation_energy_near_300_K_eV": 0.06}}, "hole_capture": {"reaction": "Si_N(-1) + h⁺ → Si_N(0)", "centre": "attractive", "energy_released_eV": {"HSE06": 1.76, "DD-r²SCAN": 1.99, "HISS": 2.1, "r²SCAN": 1.29}, "barrier_rests_on_an_extended_curve_in": "HSE06, DD-r²SCAN, HISS and r²SCAN", "Marcus's_barrier_eV": {"HSE06": 0.71, "DD-r²SCAN": 0.96, "HISS": 0.93, "r²SCAN": 0.37}, "emitted_light_eV": {"HSE06": 1.25, "DD-r²SCAN": 1.47, "HISS": 1.52, "r²SCAN": 0.84}, "its_width_at_0_K_eV": {"HSE06": 0.37, "DD-r²SCAN": 0.38, "HISS": 0.41, "r²SCAN": 0.35}, "absorbed_light_that_frees_the_carrier_eV": {"HSE06": 2.31, "DD-r²SCAN": 2.56, "HISS": 2.73, "r²SCAN": 1.76}, "doubts_on_the_cross_section": "In HSE06 the capture releases over three times its relaxation energy, where one vibration gives far too little, and other routes usually take over. An attractive centre often captures much faster through its hydrogen-like states.", "direct_multiphonon_cross_section_at_300_K_cm²": {"HSE06": 8.4e-20, "DD-r²SCAN": 9.3e-22, "HISS": 1.4e-21, "r²SCAN": 6.6e-17}, "its_range_among_the_hybrids_in_decades": 2.0, "in_HSE06": {"coupling_eV_per_u½Å": 0.039, "coupling_taken_at": "Si_N(0)", "Sommerfeld_factor_at_300_K": 12.0, "coefficient_at_300_K_cm³_per_s": 8.5e-13, "cross_section_cm²": {"150 K": 3.7e-20, "450 K": 3.4e-19}, "its_activation_energy_near_300_K_eV": 0.07}}, "agreement_between_methods": {"the_level_lies": {"in the gap's upper half": "HSE06, DD-r²SCAN, HISS and r²SCAN"}, "the_lower_barrier_on_the_curves_is": {"the electron's": "HSE06, DD-r²SCAN, HISS and r²SCAN"}, "the_electron's_capture_is": {"inverted": "HSE06, DD-r²SCAN, HISS and r²SCAN"}, "the_hole's_capture_is": {"inverted": "HSE06, DD-r²SCAN, HISS and r²SCAN"}, "range_of_λ_among_the_hybrids_as_percent_of_its_mean": 13}, "atoms_in_HSE06": {"orbital_that_takes_the_carrier": "By Löwdin's projections at x = 0.5 and one k-point, which can make like atoms differ, it has 40% on Si1 (mostly p), 13% on Ga4 (mostly p), 6% on N2 (mostly p), 5% on N3 (mostly p) and 5% on N1 (mostly p), and 5% on the half of the atoms that is furthest from the defect.", "bonds_and_near_distances_that_change_most_Å_from_0_to_-1": ["Ga4–Si1 2.311 → 2.197", "Ga4–N4 1.913 → 1.965", "Ga4–N3 1.919 → 1.961", "Ga5–N2 1.950 → 1.908", "Ga3–Si1 2.236 → 2.198", "N3–Ga6 1.943 → 1.907"], "columns": "atom | place at x = 0, in Å from the defect's middle | move to x = 1, in Å | moments at x = 0 and 1, in μB | Bader charges likewise", "nearest_atoms": ["Si1 | 0.00 0.00 0.00 | 0.03 0.02 0.03 | 0.34 0.00 | -0.46 -0.39", "Ga1 | 0.03 0.02 -2.22 | 0.00 0.00 0.05 | 0.01 0.00 | 1.31 1.23", "Ga2 | 0.07 -2.07 0.80 | -0.05 0.03 -0.03 | 0.03 0.00 | 1.29 1.19", "Ga3 | -1.76 1.12 0.81 | -0.01 -0.07 -0.03 | 0.06 0.00 | 1.30 1.19", "Ga4 | 1.86 1.09 0.83 | -0.04 -0.04 -0.05 | 0.16 0.00 | 1.38 1.19", "N1 | -3.21 0.04 0.05 | -0.07 -0.01 0.00 | 0.06 0.00 | -1.66 -1.68", "N2 | 3.26 0.02 0.05 | 0.07 0.01 0.00 | 0.07 0.00 | -1.66 -1.68", "N3 | 1.65 2.83 0.05 | 0.04 0.03 0.01 | 0.06 0.00 | -1.66 -1.68", "N4 | 1.65 0.96 2.73 | 0.02 0.01 0.01 | 0.04 0.00 | -1.67 -1.69", "Ga5 | 4.85 0.94 0.69 | 0.02 0.01 0.00 | 0.01 0.00 | 1.68 1.68", "Ga6 | 3.24 3.75 0.69 | 0.01 0.00 0.00 | 0.01 0.00 | 1.68 1.68"]}, "curves_in_HSE06": {"columns": "x | Q in u½Å | the cell's energy in eV above its own minimum, of Si_N(0) | of Si_N(-1). Brackets mark a point that the curve leaves out, as one charge's electrons are changing their state there or before it, and a dash one that wasn't obtained.", "points": ["-2.77 | -4.15 | 2.586 | (5.042)", "-2.01 | -3.01 | 1.391 | 3.363", "-1.30 | -1.95 | 0.594 | 2.034", "-0.62 | -0.93 | 0.137 | 1.040", "0.00 | 0.00 | 0.000 | 0.406", "0.25 | 0.37 | 0.023 | 0.231", "0.50 | 0.75 | 0.091 | 0.103", "0.75 | 1.12 | 0.206 | 0.026", "1.00 | 1.50 | 0.366 | 0.000", "1.58 | 2.37 | (0.736) | 0.145", "2.18 | 3.26 | – | 0.607", "2.78 | 4.16 | – | 1.408", "3.39 | 5.09 | – | 2.609"]}, "host_crystal": {"primitive_cell_Å": ["3.1839 0.0000 0.0000", "-1.5920 2.7574 0.0000", "0.0000 0.0000 5.1846"], "supercell_matrix": [[3, -1, 1], [-2, -3, 2], [1, -2, -2]], "nearest_image_Å": 12.6, "means_over_directions_in_r²SCAN": {"optical_permittivity": 5.43, "static_permittivity": 9.95, "mean_longitudinal_optical_phonon_meV": 91}, "masses_of_one_band_and_valley_in_HSE06": {"electron": {"density_of_states": 0.2, "harmonic_mean": 0.2}, "hole": {"density_of_states": 1.4, "harmonic_mean": 0.51}}}, "run_times": ["HSE06 relaxation and search for lower electronic states in our DFT code, 3 runs (156 atoms): 21 to 25 s each on one H100.", "HSE06 in our DFT code: both charges' relaxations, the points of both curves, and the searches for lower electronic states (156 atoms): 185 s on one H100.", "HSE06 relaxation of the perfect supercell, and band edges in the primitive cell, in our DFT code (156 atoms): 19 s on one H200.", "HSE06 electron–phonon couplings with the band edges in our DFT code (156 atoms): 127 s on one H100.", "DD-r²SCAN in our DFT code: both charges' relaxations, the points of both curves, and the searches for lower electronic states (156 atoms): 243 s on one H100.", "DD-r²SCAN relaxation of the perfect supercell, and band edges in the primitive cell, in our DFT code (156 atoms): 17 s on one H200.", "HISS in our DFT code: both charges' relaxations, the points of both curves, and the searches for lower electronic states (156 atoms): 240 s on one H100.", "HISS relaxation of the perfect supercell, and band edges in the primitive cell, in our DFT code (156 atoms): 28 s on one H200.", "r²SCAN in our DFT code: both charges' relaxations, the points of both curves, and the searches for lower electronic states (156 atoms): 736 s on 32 vCPUs (AMD EPYC).", "r²SCAN relaxation of the perfect supercell, and band edges in the primitive cell, in our DFT code (156 atoms): 12 s on one H200."]}